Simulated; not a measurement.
{"formula": "Li2IrIn", "space_group": "F-43m", "property": "Seebeck coefficient against doping and temperature", "of": {"carriers": "holes"}, "method": {"name": "Boltzmann equation at a constant relaxation time, on r²SCAN's bands with spin–orbit coupling", "program": "The DFT code and BoltzTraP2 26.3.1", "known_error": "In our tests on six undoped semimetals at 300 K, it had the wrong sign in four, and missed the measured coefficients by 9 to 177 μV/K. In later tests with the DFT code on ScAs and WSi₂, whose bands overlap by over 1 eV, it had the right signs, and missed their small coefficients by up to 7 μV/K. Our only test on a doped crystal whose bands overlap by over 0.1 eV in r²SCAN was Cu₃SbSe₄, which is really a semiconductor, and there it missed measured coefficients by up to 340 μV/K."}, "notes": ["Each mass is that of one parabolic band with as many holes and the same conductivity or Seebeck coefficient. Those are of the holes alone, and count the undoped crystal's own among them. The Seebeck mass is null where no such band was found.", "While one sign of carrier conducts, the coefficient depends on how the relaxation time changes with energy, and not on its length. The second set of values has scattering in proportion to the density of states, which in doped crystals missed measurements by more, nearly always falling short, and sometimes had the wrong sign. Among undoped semimetals it had the measured sign in CoSi, NbP, NbAs, TaAs and ScAs, but on r²SCAN's bands not in Fe₂VAl.", "Doping only moves the Fermi level in the static crystal's bands, which is crude at 10²¹ per cm³. Phonon drag and polarons are left out, and whether the crystal can be so doped or so heated isn't calculated."], "caution": "Some of these results are doubtful; see the notes after them.", "structure": {"cell": {"a": 6.262}, "sites": [["Li", "4a", 0, 0, 0], ["Li", "4c", 0.25, 0.25, 0.25], ["Ir", "4b", 0.5, 0.5, 0.5], ["In", "4d", 0.75, 0.75, 0.75]], "relaxed_in": "r²SCAN", "starting_structure": "a calculated one from the Materials Project"}, "values": {"net_doping_per_cm3": [1e+18, 1e+19, 1e+20, 1e+21], "seebeck_coefficient_microvolt_per_K": {"300 K": [-5, -5, -5, -6], "600 K": [-10, -10, -10, -11], "900 K": [-15, -15, -15, -17]}, "seebeck_coefficient_with_scattering_by_density_of_states_microvolt_per_K": {"300 K": [-8, -8, -9, -10], "600 K": [-15, -15, -15, -16], "900 K": [-21, -21, -21, -22]}, "conductivity_over_relaxation_time_1e18_per_ohm_m_s": {"300 K": [690, 690, 680, 660], "600 K": [680, 680, 680, 660], "900 K": [680, 680, 680, 660]}, "undoped_seebeck_coefficient_microvolt_per_K": {"300 K": -5, "600 K": -10, "900 K": -15}, "undoped_seebeck_coefficient_with_scattering_by_density_of_states_microvolt_per_K": {"300 K": -8, "600 K": -15, "900 K": -21}, "undoped_conductivity_over_relaxation_time_1e18_per_ohm_m_s": {"300 K": 690, "600 K": 680, "900 K": 680}, "undoped_carriers_of_each_sign_per_cm3": {"300 K": 7.4e+21, "600 K": 7.4e+21, "900 K": 7.5e+21}, "fermi_level_below_the_valence_band_top_eV": {"300 K": [4.25, 4.25, 4.25, 4.3], "600 K": [4.25, 4.25, 4.25, 4.29], "900 K": [4.25, 4.25, 4.25, 4.29]}, "conductivity_mass_in_electron_masses": {"300 K": [0.66, 0.66, 0.66, 0.69], "600 K": [0.66, 0.66, 0.67, 0.69], "900 K": [0.67, 0.67, 0.67, 0.69]}, "seebeck_mass_in_electron_masses": {"300 K": [null, null, null, null], "600 K": [null, null, null, null], "900 K": [null, null, null, null]}, "overlap_of_these_bands_eV": 4.94}, "ground_state": {"method": "r²SCAN", "program": "dft", "energy_above_hull_meV_per_atom": 35, "magnetic_order": "none"}, "notes_on_the_results": {"notes": ["The undoped crystal's own electrons and holes change the coefficient by 10 μV/K or more up to 10²¹ per cm³ at 300 K, up to 10²¹ at 600 K and up to 10²¹ at 900 K, and the second set's often at heavier doping and lower temperature too. Those values, of which some even have their sign reversed, hang on the overlap, and on giving electrons and holes the same relaxation time. HSE06 gives these bands no gap.", "The bands have an overlap of 4.94 eV, against an overlap of 5.39 eV without spin–orbit coupling. A narrow gap or an overlap can change much with the method, and these results with it.", "Within 0.3 eV of their top, the valence bands have maxima at Γ (one valley).", "BoltzTraP2 interpolated the bands from 693 k-points that symmetry leaves distinct, and misses further points in and around the overlap by about 1 meV.", "If the real crystal has a gap, even HSE06 may leave it too narrow or closed, since the structure was relaxed without one, which can move the bonds that set it.", "The undoped values hang on the overlap, and the coefficient above all on the assumption that electrons and holes have the same relaxation time.", "No doping that was calculated gives the coefficient the carriers' own sign, so they have no power factor."]}, "run_times": {"this_property": ["r²SCAN+SOC single point with band energies (4 atoms, 1,024 k-points, bands at 35 k-points): 11 s on 4 vCPUs (AMD EPYC).", "r²SCAN+SOC single point with band energies, 3 runs (4 atoms, 1,024 k-points): from 10 s (bands at 188 k-points) to 11 s (bands at 248 k-points) on 16 vCPUs, summing to 31 s.", "BoltzTraP2, band interpolation and Boltzmann transport (4 atoms, 12 bands, 693 irreducible k-points): 42 s on 4 vCPUs (Intel Xeon).", "BoltzTraP2, band interpolation and search for valleys (4 atoms, 12 bands, 693 irreducible k-points): 43 s on 4 vCPUs (Intel Xeon).", "Together these used 15 vCPU-minutes."]}}